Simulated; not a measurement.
{"material": "amorphous Ga₃₆Sn₂₄In₂₀Zn₂₀ oxide", "nominal_atomic_percent": {"Ga": 14.29, "In": 7.94, "O": 60.32, "Sn": 9.52, "Zn": 7.94}, "how_its_cells_were_made": "The learned potential PET-MAD-S 1.6 cooled 6 melts of about 99 atoms (starting temperature 3100 to 4000 K) at 69 to 87 K/ps, with its pressure corrected to DFT's, to 45% of their starting temperature, and then to 300 K in a few ps. VASP, in r²SCAN+rVV10 without spin, then relaxed each glass's atoms and volume at 0 K. Springs kept the hot anions from pairing. So fast a quench leaves more disorder than a real glass has, and the composition may really crystallise or unmix.", "cell": "Number 5 of 6. One cell's values scatter about the glass's.", "atoms_in_the_cell": {"Ga": 14, "In": 8, "O": 59, "Sn": 9, "Zn": 8}, "structure": {"method": "A learned potential's quench, last relaxed in r²SCAN+rVV10 by our DFT code.", "cubic_cell_side_angstrom": 10.65, "positions_angstrom": {"Ga": [[6.11, 7.05, 7.28], [1.21, 8.67, 8.99], [8.78, 2.29, 2.0], [2.41, 9.29, 4.33], [2.7, 4.18, 2.66], [7.1, 5.3, 2.43], [5.11, 7.5, 0.93], [2.12, 8.94, 1.37], [0.97, 2.6, 0.61], [7.86, 6.65, 4.92], [1.31, 6.18, 0.31], [3.88, 1.08, 9.96], [8.35, 9.34, 8.28], [3.62, 6.45, 8.71]], "In": [[1.88, 5.7, 5.55], [9.56, 4.11, 4.72], [8.98, 1.29, 5.66], [7.36, 1.21, 9.79], [10.51, 7.13, 3.29], [10.57, 9.11, 6.13], [3.49, 1.85, 4.24], [9.57, 6.3, 8.01]], "O": [[9.15, 8.0, 4.89], [3.0, 5.69, 3.61], [2.24, 4.66, 0.89], [4.07, 8.43, 4.28], [6.34, 5.31, 4.44], [10.57, 1.16, 1.33], [1.27, 7.93, 4.88], [4.64, 7.82, 8.05], [9.2, 10.4, 7.07], [8.62, 5.58, 6.22], [3.22, 4.67, 8.48], [1.88, 2.55, 3.05], [4.88, 6.27, 10.21], [7.76, 3.05, 5.41], [4.68, 10.27, 6.48], [5.37, 3.52, 10.36], [4.3, 1.67, 8.21], [2.45, 0.29, 5.26], [1.55, 1.46, 8.03], [0.44, 5.3, 4.12], [4.97, 0.37, 3.36], [0.71, 5.38, 7.33], [5.48, 1.0, 0.41], [3.94, 8.84, 1.32], [4.97, 2.53, 5.71], [10.14, 10.52, 4.53], [5.99, 5.22, 7.73], [10.29, 3.72, 1.52], [10.31, 6.09, 10.19], [10.12, 2.92, 6.45], [9.55, 2.25, 3.67], [7.65, 7.61, 8.14], [2.37, 3.56, 6.0], [3.92, 6.0, 6.11], [6.79, 9.04, 3.26], [0.93, 9.47, 10.64], [7.63, 5.42, 0.62], [10.2, 8.25, 8.21], [8.79, 10.27, 9.84], [8.3, 2.66, 0.19], [6.3, 7.66, 5.52], [0.35, 3.35, 9.58], [7.13, 3.37, 2.52], [3.43, 10.09, 9.28], [1.75, 9.24, 7.33], [2.74, 2.15, 0.23], [7.97, 0.43, 1.76], [8.6, 5.89, 3.33], [5.57, 6.45, 2.35], [1.37, 7.28, 1.77], [6.28, 8.83, 0.3], [8.32, 4.74, 8.85], [6.61, 10.35, 8.43], [9.55, 8.66, 2.14], [7.0, 0.32, 5.48], [7.16, 2.33, 8.03], [2.2, 7.2, 9.62], [1.78, 10.05, 2.78], [4.41, 3.34, 2.95]], "Sn": [[6.04, 10.21, 1.78], [4.7, 6.47, 4.28], [1.06, 3.33, 7.58], [9.39, 4.35, 10.52], [2.89, 0.23, 7.33], [5.92, 1.17, 7.01], [9.78, 10.06, 0.83], [6.44, 5.03, 9.7], [5.64, 9.63, 4.8]], "Zn": [[5.55, 2.79, 1.48], [0.57, 1.07, 3.34], [3.46, 3.88, 10.19], [8.66, 9.54, 3.67], [6.2, 3.3, 4.33], [4.14, 4.05, 6.8], [5.22, 9.22, 9.25], [7.64, 4.0, 7.07]]}}, "density": {"method": "The volume that VASP's r²SCAN+rVV10 gave after the learned potential's quench.", "known_error": "It was 4% from the measured density (root mean square) in 45 oxide glasses and dense films.", "g_per_cm3": 6.09}, "thermal_conductivity": {"method": "Calculated by the harmonic theory of Allen and Feldman, in r²SCAN+rVV10 without spin, by our plane-wave PAW DFT code. That relaxed the cell's atoms again at its volume, to 0.003 eV/Å, and found its force constants by perturbation theory, at 500 eV and Γ. They were interpolated to 4×4×4 wavevectors, with the long-ranged forces of the Born charges. A mode's diffusivity sums its couplings to the others by the heat flux, and we gave that sum's delta function a Gaussian's standard deviation of 1.1 meV, which is four spacings of the lower half of the modes. The modes have Bose–Einstein statistics, and the structure is frozen at every temperature. Anharmonicity, the long free paths of sound waves, any electrons' heat and a film's interfaces are left out.", "known_error": "It usually reads low, and it failed its check on films. For about 55 bulk oxide glasses at room temperature, it gave a median 0.8 of the measured value, and 0.65 to 1.1 for eight in ten. About a quarter of those were measured as diffusivities, which we multiplied by our own heat capacities. For 19 oxide and nitride films the median was 0.8 too, but that range was 0.5 to 1.6, and it predicted the changes between one laboratory's films no better than assuming none. In–Zn and In–Ga–Zn oxides read 0.45 to 0.75, and no oxide of Hf or Zr could be checked. Other temperatures are nearly unchecked, and the cold values can be much lower still, as Si₃N₄'s was at 100 K.", "at_300_k_w_per_m_k": 0.78, "along_x_y_and_z_at_300_k_w_per_m_k": [0.792, 0.728, 0.821], "by_temperature_w_per_m_k": {"100 K": 0.436, "150 K": 0.574, "200 K": 0.668, "250 K": 0.734, "300 K": 0.78, "400 K": 0.837, "500 K": 0.868, "600 K": 0.886}}, "dielectric_response": {"method": "Perturbation theory in r²SCAN+rVV10 by our DFT code, on a shifted 2×2×2 mesh, with the ions' part from the harmonic modes at Γ. One soft mode can dominate that part in a cell.", "known_error": "These weren't themselves checked against measurements. In 356 oxide cells both constants were a median 2% above those of a method in VASP, whose static constant erred by about 25% against measured oxides. That one was 1.6 to 1.8 times too high for five of nine films with much La or Zr, and only 0.4 to 0.6 of the four highest measured constants, those of Nb₂O₅, SrTa₂O₆, LaLuO₃ and a bismuth borate.", "electronic_dielectric_constant": 4.06, "static_dielectric_constant": 14.0, "mean_born_charges_e": {"Ga": 3.01, "In": 3.3, "O": -2.06, "Sn": 3.94, "Zn": 2.16}}, "run_times": ["r²SCAN+rVV10 relaxation, perturbation theory with a field and Allen–Feldman sums in our DFT code (98 atoms): 512 s on 16 vCPUs (AMD EPYC)."]}